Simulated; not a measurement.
{"formula": "MgMnIn4S8", "space_group": "R3m", "property": "dielectric response", "method": {"name": "r²SCAN finite displacements for the vibrations and the Born charges, by forces and Berry phases, and PBEsol+U (U = 3.9 eV on Mn) perturbation theory for the electronic permittivity, at 0 K, in its magnetic order and averaged over that order's domains", "program": "dft", "known_error": "In our tests on magnetic insulators, nearly all with a U, PBEsol's electronic permittivity on its own structures was typically 17% above the measured one (17 crystals, whose mean errors ran from 5 to 40%), and in CrN, where it stood in as it does here, both permittivities were about 35% above those of one measured film."}, "notes": ["The remaining notes are on the crystal's structure and ground state.", "r²SCAN can choose the wrong magnetic order, or give one to a crystal that really has none."], "caution": "Some of these results are doubtful; see the notes after them.", "structure": {"cell": {"a": 7.652, "c": 18.526}, "sites": [["Mg", "3a", 0, 0, 0], ["Mn", "3a", 0, 0, 0.3753], ["In", "3a", 0, 0, 0.7607], ["In", "9b", 0.1625, 0.8375, 0.2144], ["S", "3a", 0, 0, 0.1342], ["S", "3a", 0, 0, 0.6238], ["S", "9b", 0.1525, 0.8475, 0.4642], ["S", "9b", 0.1768, 0.8232, 0.9613]], "relaxed_in": "r²SCAN", "starting_structure": "a calculated one from the Alexandria database"}, "values": {"static_permittivity": null, "electronic_permittivity": null, "ionic_permittivity": null, "refractive_index": null, "principal_refractive_indices": null, "birefringence": null, "reflectance_below_the_gap": null, "electronic_polarisability_Å3_per_formula_unit": null, "static_permittivity_tensor": null, "electronic_permittivity_tensor": null, "born_charges_e": null, "infrared_active_frequencies_cm-1": null, "permittivity_that_each_adds": null, "other_optical_frequencies_cm-1": null, "highest_polar_longitudinal_frequency_cm-1": null}, "ground_state": {"method": "r²SCAN", "program": "dft", "energy_above_hull_meV_per_atom": 18, "magnetic_order": "antiferromagnetic"}, "notes_on_the_results": {"notes": ["Perturbation theory here doesn't take r²SCAN with spin, so the electronic permittivity is PBEsol+U's, on the same structure. HSE06 gave no electronic permittivity. The response to a field didn't converge with the k-points of our usual mesh, and no finer one was run. So PBEsol stood in for HSE06, with a U of 3.9 eV on Mn. In our tests PBEsol+U's value was 8 to 34% above HSE06's in seven magnets, and 81% in one with a narrow gap, so it doesn't compare well with another crystal's in HSE06.", "The numbers that follow are only as calculated, and are too unsure to count as results. In PBEsol+U the least direct gap is only 0.18 eV, under our limit of 0.3 eV, below which the response to a field may not be converged.", "Electronic permittivity ε∞, with the ions held: 7.45 in the plane of a and b and 7.17 along c, with a mean of 7.35. Well below the gap and above the vibrations, the mean gives a refractive index of 2.712, and the birefringence is 0.052, with the lower index for a field along c.", "Born charges in e, as means over directions, with their range over an element's sites: Mg +2.31, Mn +2.35, In +3.37 to +3.45, S −2.53 to −2.16.", "Static permittivity, with the ions free and the cell held: 13.8 in the plane of a and b and 13.5 along c, with a mean of 13.7. Of the 6.33 that the ions add to the mean permittivity, 2.60 comes from the vibration at 207 cm⁻¹ (kinetic energy 60% S, 21% In and 16% Mn) and 1.32 from that at 206 cm⁻¹ (59% S, 30% In and 10% Mn). The lowest vibration that adds 0.1 or more is at 86 cm⁻¹ (61% In, 20% Mn and 18% S), and adds 0.15. The polar vibrations' mean frequency, weighted by what each adds and taken over inverse squares, is 205 cm⁻¹. That leaves out those under 86 cm⁻¹, which together add only 0.03.", "Optical vibrations at Γ, without the longitudinal shift, run from 54 to 357 cm⁻¹, and number 39. The lowest optical vibration's kinetic energy is 87% In and 13% S, and the highest one's 99% S. With the field that a long polar wave brings, the highest frequency in any direction is 365 cm⁻¹, and that vibration's kinetic energy is 57% S and 37% Mg.", "A comparison in PBEsol, with a U of 3.9 eV on Mn, on the crystal relaxed again, gave no result. In PBEsol+U the least direct gap is only 0.21 eV, under our limit of 0.3 eV, below which the response to a field may not be converged. That relaxation, and any run in PBEsol with phonons or Berry phases, count in this record's times, but not in its values.", "The remaining notes are on the crystal's structure and ground state.", "Without a U, the gap in r²SCAN of a compound with moments on an open d shell can be several times too narrow."]}, "run_times": {"this_property": ["r²SCAN finite-difference Γ-point phonons with their ground state (28 atoms, 72 k-points, spin-polarised): 48 min on 16 vCPUs (Intel Xeon).", "r²SCAN single point with Berry-phase polarisation, 51 runs (28 atoms, 100 k-points, spin-polarised): 38 s to 4.0 min each on 16 vCPUs, summing to 1.7 h.", "HSE06 single point (28 atoms, 18 k-points, spin-polarised): 2.5 min on 16 vCPUs (Intel Xeon).", "HSE06 DFPT permittivity and Born charges with their ground state (28 atoms, 18 k-points, spin-polarised): 73 min on 32 vCPUs (Intel Xeon).", "PBEsol+U single point, 2 runs (28 atoms, 18 k-points, spin-polarised): 24 to 28 s each on 4 vCPUs (AMD EPYC).", "PBEsol+U single point, 3 runs (28 atoms, spin-polarised): from 22 s to 24 s (both of those: 72 k-points) on 16 vCPUs, summing to 69 s.", "PBEsol+U search for the lowest filling of the orbitals (28 atoms, 4 k-points, spin-polarised, light settings): 19 s on 4 vCPUs (AMD EPYC).", "PBEsol+U single point with band energies, 4 runs (28 atoms, 72 k-points, spin-polarised): from 29 s (bands at 5 k-points) to 88 s (bands at 96 k-points) on 16 vCPUs, summing to 3.9 min.", "PBEsol+U DFPT permittivity and Born charges with their ground state (28 atoms, 72 k-points, further k-points of its own for the field's response, spin-polarised): 22 min on 16 vCPUs (Intel Xeon).", "PBEsol+U relaxation (28 atoms, 36 k-points, spin-polarised, 5 steps): 37 s on 16 vCPUs (AMD EPYC).", "Together these used 87 vCPU-hours."]}}